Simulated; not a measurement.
{"formula": "Ba6MgAl2", "space_group": "Immm", "property": "Bader charges", "method": {"name": "r²SCAN, with Bader's analysis of the density", "program": "our DFT code", "known_error": "In our tests on over 100 crystals, our DFT code's and VASP's mean charges of an element differed by 0.01 e in the median, and by about 0.3 e at most, in perchlorates, where our DFT code's match a calculation with all the electrons."}, "notes": ["Sites are numbered by element in the order of the structure's list, and are given only where an element's atoms differ by 0.05 e or more.", "A Bader charge is not an oxidation state: in a salt it's usually smaller, and in an alloy it also counts how the atoms share the space.", "Our own script averages the atoms' charges, and gives any maximum of the density on a bond between two like atoms of a non-metal or metalloid to those atoms.", "Electrons between the atoms, as in an electride, count as an atom's unless the density has a maximum there."], "caution": "The crystal's structure or ground state is in some doubt; see the notes after the results.", "structure": {"cell": {"a": 11.392, "b": 11.811, "c": 12.675}, "sites": [["Ba", "8l", 0, 0.2995, 0.3186], ["Ba", "8m", 0.2083, 0, 0.2358], ["Ba", "8n", 0.1852, 0.2797, 0], ["Mg", "2a", 0, 0, 0], ["Mg", "2c", 0.5, 0.5, 0], ["Al", "4e", 0.3805, 0, 0], ["Al", "4j", 0.5, 0, 0.3961]], "relaxed_in": "r²SCAN", "starting_structure": "a calculated one from the Alexandria database"}, "values": {"mean_charges_e": {"Ba": 0.83, "Mg": -1.55, "Al": -1.51}, "charges_of_unlike_sites_e": {"Ba1": 0.83, "Ba2": 0.77, "Ba3": 0.9, "Mg1": -1.48, "Mg2": -1.62}, "mean_basin_volumes_Å3": {"Ba": 41.6, "Mg": 70.5, "Al": 47.7}, "electrons_outside_the_atoms_per_formula_unit": 0.43}, "ground_state": {"method": "r²SCAN", "program": "our DFT code", "energy_above_hull_meV_per_atom": 49, "magnetic_order": "ferromagnetic"}, "notes_on_the_results": {"notes": ["The density has maxima away from the nuclei, whose 0.43 electrons per formula unit belong to no atom.", "The basins leave out 3% of the cell, where the density is under 0.001 electrons per bohr³ or belongs to no atom.", "The remaining notes are on the crystal's structure and ground state.", "DFT often gives a metal weak moments that the real one lacks, so this one's may not be real."]}, "run_times": {"this_property": ["Our DFT code, r²SCAN single point with Bader charges (18 atoms, 108 k-points, spin-polarised): 97 s on 16 vCPUs (AMD EPYC)."]}}